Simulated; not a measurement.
{"formula": "BaAg2SiTe2Se2", "space_group": "C2", "property": "relaxed structure and formation energy", "method": {"name": "r²SCAN+rVV10", "program": "dft"}, "notes": ["A learned potential took the relaxation's first steps, and DFT finished it. No distortion of lower symmetry was looked for, except any that an order of spins or orbitals brings, so the crystal may be unstable against one.", "The values with spin–orbit coupling rest on a further run, with no atom moved. All the others leave it out.", "The hull is built from a list of measured and predicted phases of these elements, in the same method. Most of those were relaxed by a learned potential and then loosely by DFT, which in a few left the potential's cell as it was.", "In our tests the cohesive energies of 22 transition metals missed by 0.4 eV per atom on average, and a compound carries its elements' errors in proportion.", "Our list of phases has no other structure of this formula, so none was compared.", "r²SCAN+rVV10 puts Cu's and Ag's filled d levels too high, so such a compound's gap is typically 0.6 to 1.1 eV too narrow, and can close."], "caution": "Some of these results are doubtful; see the notes after them.", "structure": {"cell": {"a": 11.033, "b": 7.252, "c": 7.375, "beta": 129.48}, "sites": [["Ag", "4c", 0.1809, 0, 0.6712], ["Ba", "2a", 0, 0.0465, 0], ["Si", "2b", 0, 0.4889, 0.5], ["Te", "4c", 0.1448, 0.6968, 0.8532], ["Se", "4c", 0.1678, 0.3163, 0.4889]], "relaxed_in": "r²SCAN+rVV10", "before_relaxation": {"source": "a calculated one from the Open Quantum Materials Database", "space_group": "C2", "cell": {"a": 11.393, "b": 7.279, "c": 7.56, "beta": 130.76}, "sites": [["Ag", "4c", 0.1853, 0, 0.6783], ["Ba", "2a", 0, 0.0063, 0], ["Si", "2b", 0, 0.4728, 0.5], ["Te", "4c", 0.1586, 0.686, 0.8513], ["Se", "4c", 0.1579, 0.3047, 0.4711]]}}, "values": {"formation_energy_eV_per_atom": -0.752, "energy_above_hull_meV_per_atom": 47, "cohesive_energy_eV_per_atom": 3.73, "band_gap_eV": 0.4, "gap_is_direct": true, "least_direct_gap_eV": 0.4, "density_g_per_cm3": 5.79, "volume_Å3_per_atom": 28.46, "magnetic_order": "none", "formation_energy_with_spin_orbit_eV_per_atom": -0.747, "band_gap_with_spin_orbit_eV": 0.41, "least_direct_gap_with_spin_orbit_eV": 0.41, "dimensions_of_bonding": 3, "is_polar": true, "nearest_neighbours_Å": {"Si–Se": 2.28, "Si–Te": 2.51, "Ag–Se": 2.62, "Ba–Se": 3.43}, "neighbours": {"Ag": "2 Se at 2.62 and 2.91 Å, 2 Te at 2.73 and 3.08 Å and 1 Ag at 3.08 Å [AgSe₂Te₂, with angles of 88 to 168°]", "Ba": "4 Se (2 at 3.43 and 2 at 3.59 Å) and 4 Te at 3.51 Å [BaSe₄Te₄ triangular dodecahedron]", "Si": "2 Se at 2.28 Å (113° apart) and 2 Te at 2.51 Å [SiSe₂Te₂ tetrahedron, angles 106 to 113°]", "Te": "1 Si at 2.51 Å, 2 Ag at 2.73 and 3.08 Å and 2 Ba at 3.51 Å", "Se": "1 Si at 2.28 Å, 2 Ag at 2.62 and 2.91 Å and 2 Ba at 3.43 and 3.59 Å"}, "shortest_distances_of_other_pairs_Å": {"Ag–Si": 3.87}, "lowest_mixture_of_other_formulas": [{"formula": "Ag8SiTe6", "space_group": "Pmn2_1", "share_of_atoms": 0.469, "formation_energy_eV_per_atom": -0.085, "structure_is_from": "Alexandria"}, {"formula": "Ba2SiSe4", "space_group": "P2_1/m", "share_of_atoms": 0.438, "formation_energy_eV_per_atom": -1.718, "structure_is_from": "the Materials Project"}, {"formula": "SiTe2", "space_group": "P2_1/c", "share_of_atoms": 0.094, "formation_energy_eV_per_atom": -0.082, "structure_is_by_analogy": true}], "energy_above_that_mixture_meV_per_atom": 47}, "notes_on_the_results": {"notes": ["With a gap as narrow as this crystal's, r²SCAN+rVV10 can put the wrong valley lowest, as it does in Ge.", "Through its 2 Te and 2 Se, Ag shares edges with 4 Ba, and corners with 4 Ag (Ag–Se/Te–Ag 139°) and 4 Si. Through its 4 Te and 4 Se, Ba shares edges with 8 Ag and 2 Si, and corners with 8 Ba and 4 Si. Through its 2 Te and 2 Se, Si shares edges with 2 Ba, and corners with 8 Ag and 4 Ba.", "The formation energy is relative to fcc Ag, bcc Ba, diamond Si, trigonal Te and trigonal Se.", "No moments survive from a start with parallel spins.", "The band gap is direct, at the zone-boundary point k = (1, 0, 0). Here k is in the reciprocal axes of the conventional cell.", "Spin–orbit coupling changes the gap by at most a third, and on average narrows the direct gaps by under a third of the least one, so the bands are taken not to be inverted by it."], "on_the_method": {"known_error": "On compounds with a large volume per atom in our tests, it missed measured formation enthalpies by 0.06 eV per atom and volumes by 1.7% on average. Its competing phases and elements may have used any of our builds. Put on one zero, their energies agreed within 0.13 meV per atom in nine of ten, but about one magnetic run in fifty ended in another state."}}, "run_times": {"relaxation_and_ground_state": ["The learned potential PET-MAD, first guess at the structure, which DFT may not use (8 atoms): 14 s on 4 vCPUs (Intel Xeon).", "r²SCAN+rVV10 single point, 6 runs (8 atoms): from 8 s (60 k-points, light settings) to 27 s (192 k-points) on 4 vCPUs (AMD EPYC), summing to 84 s.", "r²SCAN+rVV10 relaxation (8 atoms, 96 k-points, 9 steps): 17 s on 16 vCPUs (AMD EPYC).", "r²SCAN+rVV10 single point with band energies (8 atoms, 105 k-points, bands at 150 k-points): 15 s on 16 vCPUs (AMD EPYC).", "r²SCAN+rVV10 single point with band energies (8 atoms, 105 k-points, bands at 5 k-points): 10 s on 4 vCPUs (AMD EPYC).", "r²SCAN+rVV10+SOC single point with band energies, 2 runs (8 atoms, 60 k-points): 12 s (bands at 10 k-points) and 25 s (with a search for the band edges over many further k-points) on 16 vCPUs (AMD EPYC).", "Together these used 26 vCPU-minutes."]}}